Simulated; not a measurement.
{"formula": "Cs3Au3Bi2", "space_group": "R-3m", "property": "electric field gradients and quadrupole couplings", "method": {"name": "r²SCAN+rVV10", "program": "dft", "known_error": "These runs use's own PAW data, which differ from the ground state's."}, "notes": ["Spin–orbit coupling is left out, which can move the gradients at and beside Au and Bi. In our tests it moved some heavy elements' by next to nothing, and Bi's in Bi₂Se₃ by over half.", "The remaining notes are on the crystal's structure and ground state.", "Without spin–orbit coupling, the gap in r²SCAN+rVV10 of a compound of Pb, Bi or Po can be far wider than the real one, as it is in PbTe and Bi₂Te₃.", "With spin–orbit coupling a gap in r²SCAN+rVV10 is usually too narrow, so it needn't be nearer the real one than the gap without."], "structure": {"cell": {"a": 6.72, "c": 22.559}, "sites": [["Cs", "3a", 0, 0, 0], ["Cs", "6c", 0, 0, 0.4195], ["Au", "9d", 0.5, 0, 0.5], ["Bi", "6c", 0, 0, 0.2526]], "relaxed_in": "r²SCAN+rVV10", "starting_structure": "a calculated one, made by putting other elements into a structure from the Materials Project or the Crystallography Open Database and relaxing it with the learned potential PET-OMat"}, "values": {"sites": {"Cs1": {"Vzz_1e21_V_per_m2": -4.74, "asymmetry": 0.0, "isotope": "133Cs", "quadrupole_coupling_size_MHz": 0.393, "highest_NQR_line_MHz": 0.084}, "Cs2": {"Vzz_1e21_V_per_m2": 5.54, "asymmetry": 0.0, "isotope": "133Cs", "quadrupole_coupling_size_MHz": 0.459, "highest_NQR_line_MHz": 0.098}, "Au": {"Vzz_1e21_V_per_m2": -40.5, "asymmetry": 0.2, "isotope": "197Au", "quadrupole_coupling_size_MHz": 536, "highest_NQR_line_MHz": 270}, "Bi": {"Vzz_1e21_V_per_m2": 6.77, "asymmetry": 0.0, "Vzz_axis": "along c", "isotope": "209Bi", "quadrupole_coupling_size_MHz": 69.1, "highest_NQR_line_MHz": 11.5}}}, "ground_state": {"method": "r²SCAN+rVV10", "program": "dft", "energy_above_hull_meV_per_atom": 0, "magnetic_order": "none"}, "notes_on_the_results": {"notes": ["The gradients are for atoms at rest. Vzz is the tensor's principal value of largest size. A coupling is the size of eQVzz/h, for the isotope's tabulated quadrupole moment Q (Stone, IAEA, INDC(NDS)-0833, 2021, and for Bi arXiv:2503.19488). A site's number counts its element's sites in the structure's order.", "By Löwdin's projections in the DFT code, Bi's p orbital along the axis of Vzz holds 1.23 electrons, and the two across it 1.26 each on average. These counts move charge from anions to cations, so they compare only between sites with like neighbours, and to about 0.03 electron. In our tests an imbalance of under 0.2 electron followed the gradient poorly.", "The gradient at Au is less sure than the known error says. Those of linear gold(I) were 11 to 38% too small, and those of square-planar gold(III) up to 1.9 mm/s off, most of all where the measured one is near zero."]}, "run_times": {"this_property": ["r²SCAN+rVV10 single point with electric field gradients (8 atoms, 196 k-points): 22 s on 4 vCPUs (Intel Xeon).", "r²SCAN+rVV10 single point (8 atoms, 196 k-points): 56 s on 4 vCPUs (Intel Xeon).", "Together these used 5.2 vCPU-minutes."]}}